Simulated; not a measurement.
{"material": "amorphous SiO₂/largely crystalline HfO₂ with an oxide layer of 50% Pr and 50% Ti, at 3.6×10¹⁴ cations/cm²", "family": "thinner and thicker dipole layers between amorphous silica and largely crystalline hafnia", "design": {"dopant": "Pr", "codopant": "Ti", "share": 50, "cations": 4}, "added_cations_1e14_per_cm2": {"Pr": 1.81, "Ti": 1.81}, "method": "Learned potentials made this structure. NEP89 quenched the two films, and PET-MAD relaxed them, and then, with every mass set to 25 u, melted the middle of the stack at 5000 K, held it at 3200 K for 4.5 ps, cooled it to 1400 K in 9 ps and then to 100 K, and relaxed it. r²SCAN in our DFT code at 500 eV (PAW, Γ point, dipole correction) then relaxed it for up to 12 steps, towards 0.12 eV/Å. Atoms tagged 0 stayed where the potentials put them, and those tagged 2 moved as one body. The undoped stacks' and crystalline oxides' values were calculated beforehand in our DFT code, with the same PAW files. A threshold shift is the vacuum step of a blank, which is the same stack with a layer of HfO₂, less this stack's. The learned potential is poor for open 4f shells, so it melted La in place of Pr, and only the DFT relaxation tells the two apart. There Pr is trivalent, with its 4f electrons held in the core, so their levels are left out of the gap. The blank's layer has as many cations as this one. What HSE06 adds to the blank is taken from a blank with eight. No cell was tested for whether bonds still join the silica to the hafnia.", "check_against_measurements": "At this dose the method failed its check. With La, Al and Y, mean shifts from the blank were 0.165 V off, where predicting no shift gives 0.166, though the three came out in the measured order. From the stack with no layer, which wasn't the check's zero, they were 0.05 V off. The measured values were interpolated or scaled from other doses, and the other elements and quantities are unchecked at this one. No measured shift was compared for Pr. Measured with Ti alone, in other stacks: about +0.25 V for 1 nm of its oxide (Maeng et al., Applied Physics Letters 96, 082905, 2010).", "limits": "There is no silicon channel, gate metal or fixed charge, and the layer was put at the interface by hand. The potentials have no explicit long-range electrostatics. PET-MAD's energies favour large dipoles more than r²SCAN's do, so it probably exaggerates differences between layers. The slab's free faces can set its gap. The melt's height is fixed by an assumed volume for each oxide, which the added thickness mostly repeats.", "note": "This is one small glass. Its step scatters from glass to glass by 0.6 to 1.2 V, depending on the layer, so only the mean of many is a prediction. A state's shares are as our DFT code divides it among the atoms, and another division would give other shares.", "caution": "Some of these results are doubtful; see the notes after them.", "zero_of_the_shifts": "The blank only adds HfO₂ to HfO₂, which should shift nothing, yet its vacuum step lies 0.21 ± 0.05 V from that of the stack with no layer, for an unknown cause. So the zero of these shifts is unsure by about that much, and those from the blank were mostly more negative than the measured ones.", "threshold_shift_of_all_cells_V": {"mean": -0.266, "standard_error": 0.067, "cells": 128, "mean_from_the_stack_with_no_layer": -0.053}, "r2SCAN": {"vacuum_step_hafnia_less_silica_eV": 1.58, "slab_gap_eV": 2.314, "highest_filled_state_shares": {"O": 0.95, "Si": 0.0, "Hf": 0.05, "Pr": 0.0, "Ti": 0.0}, "lowest_empty_state_shares": {"O": 0.63, "Si": 0.35, "Hf": 0.0, "Pr": 0.02, "Ti": 0.0}, "threshold_shift_V": -2.094, "largest_force_left_eV_per_angstrom": 0.12, "dopants": {"Pr": {"effective_coordination_number": 3.98, "oxygen_bond_angstrom": 2.293, "share_of_its_oxygens_on_Si": 0.11, "share_of_its_oxygens_on_Hf": 0.89}, "Ti": {"effective_coordination_number": 3.87, "oxygen_bond_angstrom": 1.807, "share_of_its_oxygens_on_Si": 0.25, "share_of_its_oxygens_on_Hf": 0.75}}, "Si_O_Si_bridges": 45, "oxygens_on_one_Si": 6, "O_O_bonds": 0}, "structure_from_the_learned_potentials": {"cell_angstrom": [10.5, 10.5, 28.0], "elements": "O O O Si O O Si O O Si Si Si O O Si Si O Si O Si O Si Si Si O O Si O Si O O O Si Si O O Si O O Si O O Si O O O O O O O O O O Si O Si Si O O Si O O O O O O O O Si O O O O Hf Hf O O O O O O O O Hf Hf O O Hf O O O Hf O O O O Hf Hf O O O O Hf O Hf O O O Hf O Hf Hf O O O O O Hf Hf Hf O O O Hf Hf O O Hf O Hf O O O Hf O Hf O O O O Hf O Hf O Pr O O Pr Ti O O O O O Ti", "tags": "01101111001111000100001000001101110101111011110100001100111001111000101021211221222121121211111111222211122221221211122112212211122222112112221111111111111", "positions_angstrom": [[9.99, 1.163, 5.356], [7.115, 0.601, 11.105], [1.6, 7.469, 14.911], [6.334, 0.602, 7.146], [10.487, 8.222, 9.238], [9.942, 4.641, 12.04], [9.226, 3.462, 11.208], [0.484, 9.541, 11.395], [8.33, 4.993, 7.848], [7.31, 4.896, 9.113], [10.498, 1.643, 9.203], [4.042, 8.939, 11.856], [8.404, 8.972, 10.529], [10.334, 2.915, 10.182], [10.016, 8.405, 7.737], [2.273, 7.023, 6.966], [2.165, 5.665, 6.068], [0.576, 5.734, 11.696], [5.89, 4.426, 8.432], [10.462, 2.546, 6.145], [2.137, 4.033, 8.137], [7.879, 7.685, 5.923], [2.567, 6.882, 13.765], [8.198, 4.75, 6.232], [9.816, 9.944, 7.236], [5.176, 10.099, 6.594], [4.969, 8.501, 6.816], [7.59, 0.715, 6.127], [7.692, 1.131, 12.554], [6.679, 6.363, 9.706], [8.616, 7.689, 7.36], [1.672, 2.903, 13.941], [1.67, 0.072, 10.937], [9.984, 8.502, 10.713], [2.608, 6.528, 8.491], [7.963, 4.139, 10.369], [9.007, 10.452, 5.911], [1.638, 1.265, 11.988], [1.446, 5.261, 10.407], [7.876, 10.438, 9.869], [3.119, 9.832, 10.859], [3.49, 7.952, 6.371], [5.119, 7.013, 9.619], [10.041, 7.062, 11.492], [9.226, 0.722, 9.55], [6.561, 6.216, 16.272], [8.546, 9.016, 5.159], [8.715, 2.34, 12.222], [6.987, 0.029, 8.511], [0.841, 7.789, 7.015], [8.214, 6.169, 5.389], [1.482, 3.083, 5.784], [5.057, 7.929, 11.005], [2.272, 1.484, 13.471], [6.249, 7.796, 6.078], [5.566, 3.624, 7.033], [2.621, 5.192, 9.306], [1.613, 5.909, 12.873], [1.31, 0.737, 9.498], [2.477, 4.132, 6.552], [10.492, 2.224, 7.728], [8.088, 4.052, 16.778], [6.371, 1.718, 13.26], [5.018, 9.858, 12.785], [4.145, 5.654, 9.927], [5.664, 2.043, 7.346], [4.088, 3.887, 6.405], [4.992, 8.235, 8.405], [5.083, 0.799, 13.607], [6.736, 4.058, 5.985], [2.699, 5.96, 16.981], [9.41, 3.754, 5.802], [3.54, 0.452, 20.827], [8.559, 0.443, 18.648], [2.128, 5.708, 21.312], [10.347, 10.394, 18.138], [2.765, 9.292, 19.284], [8.748, 2.21, 22.792], [8.75, 9.206, 22.793], [1.904, 3.344, 16.843], [1.013, 0.459, 21.027], [6.264, 3.96, 21.027], [0.691, 9.21, 22.839], [3.119, 7.443, 18.648], [10.044, 0.458, 22.419], [7.498, 5.174, 13.655], [2.155, 2.159, 19.138], [2.129, 9.208, 21.312], [7.424, 2.229, 19.056], [8.749, 5.71, 22.794], [6.815, 8.717, 16.274], [8.261, 5.65, 15.421], [9.865, 2.339, 18.75], [7.962, 0.524, 16.69], [3.834, 8.48, 16.025], [10.363, 9.489, 15.548], [3.611, 0.614, 18.781], [8.87, 4.084, 18.678], [8.792, 7.453, 20.835], [3.499, 9.206, 22.785], [8.792, 0.454, 20.836], [0.69, 2.21, 22.84], [1.785, 9.335, 15.858], [7.602, 9.122, 19.054], [0.534, 6.436, 16.885], [6.265, 0.461, 21.027], [3.539, 3.956, 20.829], [1.011, 3.958, 21.024], [4.792, 7.458, 22.414], [7.537, 5.698, 19.122], [7.38, 9.21, 21.32], [2.127, 2.21, 21.312], [9.008, 7.058, 16.92], [5.938, 2.209, 22.84], [4.667, 4.303, 16.89], [2.545, 5.638, 19.31], [2.139, 0.155, 14.346], [4.792, 0.458, 22.412], [10.044, 3.958, 22.418], [8.494, 9.539, 15.267], [2.464, 0.374, 17.105], [1.014, 7.458, 21.026], [6.265, 7.46, 21.029], [3.204, 3.939, 18.307], [4.792, 3.958, 22.413], [5.939, 5.708, 22.841], [10.482, 5.132, 18.223], [4.548, 6.158, 16.169], [5.28, 10.449, 17.906], [7.379, 2.21, 21.319], [3.497, 2.207, 22.782], [3.499, 5.71, 22.784], [0.692, 5.708, 22.839], [10.044, 7.458, 22.418], [5.042, 7.277, 18.033], [7.222, 7.361, 18.043], [3.541, 7.454, 20.827], [4.56, 2.419, 18.538], [10.367, 5.152, 15.333], [8.789, 3.957, 20.836], [7.379, 5.709, 21.321], [5.938, 9.211, 22.84], [0.782, 1.545, 17.653], [1.422, 8.082, 17.542], [6.277, 2.42, 16.984], [5.25, 0.499, 15.191], [8.291, 10.473, 13.481], [7.423, 6.907, 12.471], [5.248, 9.56, 16.372], [3.044, 8.062, 12.735], [3.905, 6.134, 14.266], [3.86, 1.744, 13.231], [8.324, 7.646, 14.296], [10.361, 2.114, 15.89], [0.786, 3.49, 15.4]]}, "structure_after_r2SCAN": {"cell_angstrom": [10.5, 10.5, 28.0], "elements": "O O O Si O O Si O O Si Si Si O O Si Si O Si O Si O Si Si Si O O Si O Si O O O Si Si O O Si O O Si O O Si O O O O O O O O O O Si O Si Si O O Si O O O O O O O O Si O O O O Hf Hf O O O O O O O O Hf Hf O O Hf O O O Hf O O O O Hf Hf O O O O Hf O Hf O O O Hf O Hf Hf O O O O O Hf Hf Hf O O O Hf Hf O O Hf O Hf O O O Hf O Hf O O O O Hf O Hf O Pr O O Pr Ti O O O O O Ti", "tags": "01101111001111000100001000001101110101111011110100001100111001111000101021211221222121121211111111222211122221221211122112212211122222112112221111111111111", "positions_angstrom": [[9.99, 1.163, 5.356], [7.061, 0.639, 11.081], [1.4, 7.72, 14.828], [6.334, 0.602, 7.146], [10.457, 8.218, 9.239], [9.93, 4.637, 12.054], [9.196, 3.474, 11.229], [0.456, 9.544, 11.38], [8.33, 4.993, 7.848], [7.31, 4.896, 9.113], [10.473, 1.668, 9.215], [3.975, 9.022, 11.838], [8.381, 9.001, 10.528], [10.296, 2.939, 10.182], [10.016, 8.405, 7.737], [2.273, 7.023, 6.966], [2.165, 5.665, 6.068], [0.533, 5.758, 11.718], [5.89, 4.426, 8.432], [10.462, 2.546, 6.145], [2.137, 4.033, 8.137], [7.879, 7.685, 5.923], [2.417, 7.061, 13.786], [8.198, 4.75, 6.232], [9.816, 9.944, 7.236], [5.176, 10.099, 6.594], [4.969, 8.501, 6.816], [7.59, 0.715, 6.127], [7.536, 1.224, 12.55], [6.669, 6.374, 9.694], [8.616, 7.689, 7.36], [1.432, 3.006, 13.92], [1.62, 0.11, 10.937], [9.95, 8.506, 10.717], [2.608, 6.528, 8.491], [7.956, 4.141, 10.356], [9.007, 10.452, 5.911], [1.514, 1.318, 11.959], [1.431, 5.289, 10.428], [7.857, 10.466, 9.884], [3.072, 9.891, 10.802], [3.49, 7.952, 6.371], [5.112, 7.033, 9.644], [9.975, 7.062, 11.475], [9.197, 0.747, 9.532], [6.291, 6.427, 16.322], [8.546, 9.016, 5.159], [8.64, 2.366, 12.225], [6.987, 0.029, 8.511], [0.841, 7.789, 7.015], [8.214, 6.169, 5.389], [1.482, 3.083, 5.784], [5.018, 7.987, 11.007], [2.078, 1.606, 13.468], [6.249, 7.796, 6.078], [5.566, 3.624, 7.033], [2.608, 5.203, 9.332], [1.526, 5.998, 12.911], [1.276, 0.754, 9.482], [2.477, 4.132, 6.552], [10.492, 2.224, 7.728], [7.744, 4.229, 16.824], [6.178, 1.874, 13.106], [4.889, 9.993, 12.766], [4.136, 5.668, 9.937], [5.664, 2.043, 7.346], [4.088, 3.887, 6.405], [4.992, 8.235, 8.405], [4.918, 0.963, 13.565], [6.736, 4.058, 5.985], [2.405, 6.16, 17.017], [9.41, 3.754, 5.802], [3.16, 0.7, 20.871], [8.242, 0.675, 18.72], [1.747, 5.957, 21.356], [10.019, 10.611, 18.2], [2.418, 9.528, 19.311], [8.368, 2.459, 22.836], [8.37, 9.454, 22.837], [1.589, 3.574, 16.839], [0.632, 0.708, 21.071], [5.883, 4.209, 21.071], [0.31, 9.458, 22.883], [2.812, 7.684, 18.717], [9.664, 0.707, 22.463], [7.413, 5.304, 13.692], [1.774, 2.397, 19.152], [1.748, 9.457, 21.356], [7.072, 2.47, 19.106], [8.369, 5.959, 22.838], [6.526, 8.923, 16.367], [7.991, 5.822, 15.522], [9.508, 2.55, 18.757], [7.657, 0.744, 16.743], [3.579, 8.701, 16.079], [10.1, 9.723, 15.591], [3.238, 0.853, 18.823], [8.49, 4.287, 18.75], [8.411, 7.702, 20.878], [3.118, 9.455, 22.829], [8.412, 0.703, 20.88], [0.31, 2.458, 22.884], [1.517, 9.513, 15.897], [7.251, 9.37, 19.1], [0.241, 6.573, 17.002], [5.884, 0.71, 21.07], [3.158, 4.204, 20.873], [0.63, 4.207, 21.068], [4.411, 7.707, 22.458], [7.19, 5.916, 19.16], [7.0, 9.458, 21.364], [1.746, 2.458, 21.356], [8.73, 7.289, 16.983], [5.558, 2.458, 22.884], [4.382, 4.516, 16.994], [2.152, 5.89, 19.338], [1.95, 0.29, 14.347], [4.411, 0.706, 22.456], [9.664, 4.207, 22.462], [8.221, 9.744, 15.381], [2.111, 0.606, 17.121], [0.633, 7.707, 21.07], [5.885, 7.709, 21.073], [2.858, 4.171, 18.376], [4.411, 4.207, 22.457], [5.558, 5.957, 22.885], [10.125, 5.313, 18.322], [4.285, 6.363, 16.285], [4.922, 10.74, 17.905], [6.998, 2.458, 21.363], [3.116, 2.456, 22.826], [3.118, 5.959, 22.828], [0.311, 5.956, 22.882], [9.664, 7.706, 22.462], [4.741, 7.49, 18.107], [6.93, 7.597, 18.118], [3.16, 7.703, 20.871], [4.191, 2.65, 18.626], [10.116, 5.354, 15.409], [8.409, 4.206, 20.88], [6.999, 5.958, 21.365], [5.558, 9.46, 22.884], [0.419, 1.766, 17.655], [1.132, 8.269, 17.549], [5.926, 2.61, 17.089], [5.093, 0.702, 15.147], [8.039, 10.593, 13.546], [7.342, 7.073, 12.516], [4.976, 9.801, 16.403], [2.951, 8.145, 12.673], [3.728, 6.33, 14.354], [3.666, 1.88, 13.206], [8.043, 7.855, 14.39], [10.049, 2.338, 15.868], [0.526, 3.673, 15.37]]}, "notes_on_the_results": {"known_limit": "Where our DFT code holds a lanthanide's 4f shell in the core, it uses pslibrary's PAW files with an added f projector. That projector was set by agreement with VASP, so a repeat in VASP isn't wholly independent. "}, "run_times": ["melt and quench of 2 cells with the learned potential PET-MAD, 64 runs (155 atoms): 2,982 to 7,378 s each on 4 vCPUs (AMD EPYC, Intel Xeon).", "r²SCAN relaxation in our DFT code, 128 runs (155 atoms): 131 to 1,157 s each on 16 vCPUs (AMD EPYC, Intel Xeon).", "HSE06 single point in our DFT code, 4 runs (155 atoms): 582 to 663 s each on 16 vCPUs (AMD EPYC)."]}